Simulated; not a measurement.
{"series": "added O, on bare Rh(111)", "what_changes": "the coverage", "about": "These values are gathered from the members' own records, and the series may have further members that aren't given here. A pair of members is compared in the methods that have both. The methods disagree on it if two put it in opposite orders, each by more than any stated margin, and it's otherwise too close to tell if one is within that margin. Signs are counted likewise. A percentage is null where the mean size is within the margin. Agreement between methods doesn't show that they're right.", "quantities": [{"quantity": "the mean energy of 1/2 O₂(g) → O(surface), in eV", "methods_and_checks": ["r²SCAN+rVV10, on the lowest structures that a search on learned potentials and DFT's relaxations found. A mean or a change counts from the starting surface. RPBE and rev-vdW-DF2 are single points on the r²SCAN+rVV10 structures and lattice, and of those only rev-vdW-DF2 has dispersion. The cell keeps the untreated lattice, so a modified layer can be strained. Energies have no zero-point, thermal or spin–orbit terms, and none is a barrier. Against measurements, r²SCAN+rVV10 overbound atoms on metals by a mean 12% of their bonds (28% for halogens), where RPBE erred by 5%, and its shifts of levels were off by 38%. Both missed our marks."], "members": [{"member": "1.3 per nm², or 1/12 for each (1×1) cell of the unreconstructed face", "note": "The added atoms lie on the surface, and break none of its back bonds. Its own record lists a doubt.", "r²SCAN+rVV10": -2.27, "RPBE": -1.74, "rev-vdW-DF2": -2.21}, {"member": "4.0 per nm², or 1/4 for each (1×1) cell of the unreconstructed face", "note": "The added atoms lie on the surface, and break none of its back bonds. Its own record lists a doubt.", "r²SCAN+rVV10": -2.27, "RPBE": -1.71, "rev-vdW-DF2": -2.19}, {"member": "5.4 per nm², or 1/3 for each (1×1) cell of the unreconstructed face", "note": "The added atoms lie on the surface, and break none of its back bonds. Its own record lists a doubt.", "r²SCAN+rVV10": -2.16, "RPBE": -1.59, "rev-vdW-DF2": -2.08}, {"member": "8.0 per nm², or 1/2 for each (1×1) cell of the unreconstructed face", "note": "The added atoms lie on the surface, and break none of its back bonds. Its own record lists a doubt.", "r²SCAN+rVV10": -2.0, "RPBE": -1.38, "rev-vdW-DF2": -1.89}, {"member": "12.1 per nm², or 3/4 for each (1×1) cell of the unreconstructed face", "note": "Back bonds broken in the cell: 3. Added atoms that lie beneath a neighbour: 1. Its own record lists a doubt.", "r²SCAN+rVV10": -1.76, "RPBE": -1.12, "rev-vdW-DF2": -1.64}, {"member": "16.1 per nm², or 1 for each (1×1) cell of the unreconstructed face", "note": "The added atoms lie on the surface, and break none of its back bonds. Its own record lists a doubt.", "r²SCAN+rVV10": -1.51, "RPBE": -0.78, "rev-vdW-DF2": -1.35}, {"member": "24.1 per nm², or 3/2 for each (1×1) cell of the unreconstructed face", "note": "Back bonds broken in the cell: 48. Added atoms that lie beneath a neighbour: 9. Atoms other than H, N, O, S and halogens that lie over 1.2 Å from the starting places that they best match: 11 Rh (up to 3.4 Å; 4 lifted by over 1.5 Å, and at most 2.5). With so many moved, another matching of the atoms could give far fewer broken and new bonds. New bonds among the surface's own atoms: 1 Rh–Rh. Its own record lists a doubt.", "r²SCAN+rVV10": -1.41, "RPBE": -0.8, "rev-vdW-DF2": -1.3}], "agreement": {"margin": 0.03, "all methods": {"on_each_member's_sign": {"agree": 7, "disagree": 0}, "on_each_pair's_order": {"agree": 19, "disagree": 0, "too_close_to_tell": 2}}, "RPBE against r²SCAN+rVV10": {"on_each_member's_sign": {"agree": 7, "disagree": 0}, "on_each_pair's_order": {"agree": 19, "disagree": 0, "too_close_to_tell": 2}, "mean_difference": 0.609, "mean_absolute_difference_as_percent_of_the_mean_size": 31.8, "mean_absolute_difference_in_changes_between_members_as_percent_of_their_mean_size": 18.0}, "rev-vdW-DF2 against r²SCAN+rVV10": {"on_each_member's_sign": {"agree": 7, "disagree": 0}, "on_each_pair's_order": {"agree": 20, "disagree": 0, "too_close_to_tell": 1}, "mean_difference": 0.103, "mean_absolute_difference_as_percent_of_the_mean_size": 5.4, "mean_absolute_difference_in_changes_between_members_as_percent_of_their_mean_size": 9.1}}}, {"quantity": "the change of the work function, in eV", "methods_and_checks": [{"for": ["1.3 per nm², or 1/12 for each (1×1) cell of the unreconstructed face", "4.0 per nm², or 1/4 for each (1×1) cell of the unreconstructed face", "5.4 per nm², or 1/3 for each (1×1) cell of the unreconstructed face", "8.0 per nm², or 1/2 for each (1×1) cell of the unreconstructed face", "16.1 per nm², or 1 for each (1×1) cell of the unreconstructed face"], "about": "r²SCAN+rVV10, on the lowest structures that a search on learned potentials and DFT's relaxations found. A mean or a change counts from the starting surface. RPBE and rev-vdW-DF2 are single points on the r²SCAN+rVV10 structures and lattice, and of those only rev-vdW-DF2 has dispersion. The cell keeps the untreated lattice, so a modified layer can be strained. Energies have no zero-point, thermal or spin–orbit terms, and none is a barrier. Against measurements, r²SCAN+rVV10 overbound atoms on metals by a mean 12% of their bonds (28% for halogens), where RPBE erred by 5%, and its shifts of levels were off by 38%. Both missed our marks."}, {"for": ["12.1 per nm², or 3/4 for each (1×1) cell of the unreconstructed face", "24.1 per nm², or 3/2 for each (1×1) cell of the unreconstructed face"], "about": "r²SCAN+rVV10, on the lowest structures that a search on learned potentials and DFT's relaxations found. A mean or a change counts from the starting surface. RPBE and rev-vdW-DF2 are single points on the r²SCAN+rVV10 structures and lattice, and of those only rev-vdW-DF2 has dispersion. The cell keeps the untreated lattice, so a modified layer can be strained. Energies have no zero-point, thermal or spin–orbit terms, and none is a barrier. Against measurements, r²SCAN+rVV10 overbound atoms on metals by a mean 12% of their bonds (28% for halogens), where RPBE erred by 5%, and its shifts of levels were off by 38%. Both missed our marks. A rebuilt layer's shift of levels depends on the structure that its search ended in, which all the methods share. In 76 such layers a second search moved it by a mean 22% (0.24 eV) in r²SCAN+rVV10, and by up to 2 eV, with a change of sign. It moved 78 plain overlayers' shifts by a mean 4%, and seven of those by 0.05 to 0.5 eV."}], "members": [{"member": "1.3 per nm², or 1/12 for each (1×1) cell of the unreconstructed face", "note": "Its own record lists a doubt.", "r²SCAN+rVV10": 0.18, "RPBE": 0.15, "rev-vdW-DF2": 0.15}, {"member": "4.0 per nm², or 1/4 for each (1×1) cell of the unreconstructed face", "note": "Its own record lists a doubt.", "r²SCAN+rVV10": 0.51, "RPBE": 0.43, "rev-vdW-DF2": 0.42}, {"member": "5.4 per nm², or 1/3 for each (1×1) cell of the unreconstructed face", "note": "Its own record lists a doubt.", "r²SCAN+rVV10": 0.72, "RPBE": 0.62, "rev-vdW-DF2": 0.6}, {"member": "8.0 per nm², or 1/2 for each (1×1) cell of the unreconstructed face", "note": "Its own record lists a doubt.", "r²SCAN+rVV10": 1.04, "RPBE": 0.9, "rev-vdW-DF2": 0.88}, {"member": "12.1 per nm², or 3/4 for each (1×1) cell of the unreconstructed face", "note": "Its own record lists a doubt.", "r²SCAN+rVV10": 1.3, "RPBE": 1.12, "rev-vdW-DF2": 1.08}, {"member": "16.1 per nm², or 1 for each (1×1) cell of the unreconstructed face", "note": "Its own record lists a doubt.", "r²SCAN+rVV10": 1.46, "RPBE": 1.18, "rev-vdW-DF2": 1.17}, {"member": "24.1 per nm², or 3/2 for each (1×1) cell of the unreconstructed face", "note": "Its own record lists a doubt.", "r²SCAN+rVV10": 0.57, "RPBE": 0.44, "rev-vdW-DF2": 0.42}], "agreement": {"margin": 0.03, "all methods": {"on_each_member's_sign": {"agree": 7, "disagree": 0}, "on_each_pair's_order": {"agree": 20, "disagree": 0, "too_close_to_tell": 1}}, "RPBE against r²SCAN+rVV10": {"on_each_member's_sign": {"agree": 7, "disagree": 0}, "on_each_pair's_order": {"agree": 20, "disagree": 0, "too_close_to_tell": 1}, "mean_difference": -0.134, "mean_absolute_difference_as_percent_of_the_mean_size": 16.3, "mean_absolute_difference_in_changes_between_members_as_percent_of_their_mean_size": 16.8}, "rev-vdW-DF2 against r²SCAN+rVV10": {"on_each_member's_sign": {"agree": 7, "disagree": 0}, "on_each_pair's_order": {"agree": 20, "disagree": 0, "too_close_to_tell": 1}, "mean_difference": -0.151, "mean_absolute_difference_as_percent_of_the_mean_size": 18.3, "mean_absolute_difference_in_changes_between_members_as_percent_of_their_mean_size": 18.3}}}, {"quantity": "the energy to take off Rh(g), in eV", "methods_and_checks": ["r²SCAN+rVV10. Each value is one local removal from the lowest structure that a search found, with ligands from within 5 Å. What stays behind was only relaxed, so a value is an upper bound, and can jump by several eV between members with the atom that was within reach and how well its hole heals. All the methods share those structures, so their agreement doesn't make such a jump a trend in etching. None has been checked against a measurement. RPBE and rev-vdW-DF2 are single points on the r²SCAN+rVV10 structures and lattice, and of those only rev-vdW-DF2 has dispersion. The cell keeps the untreated lattice, so a modified layer can be strained. Energies have no zero-point, thermal or spin–orbit terms, and none is a barrier."], "members": [{"member": "1.3 per nm², or 1/12 for each (1×1) cell of the unreconstructed face", "note": "Bonds cut: 9 Rh–Rh and 1 Rh–O. With the rest in its lowest known form it would be 7.00 eV in r²SCAN+rVV10, by a run with a doubt. Its own record lists a doubt.", "r²SCAN+rVV10": 7.33, "RPBE": 6.17, "rev-vdW-DF2": 7.53}, {"member": "4.0 per nm², or 1/4 for each (1×1) cell of the unreconstructed face", "note": "Bonds cut: 9 Rh–Rh and 1 Rh–O. Its own record lists a doubt.", "r²SCAN+rVV10": 7.46, "RPBE": 6.23, "rev-vdW-DF2": 7.61}, {"member": "5.4 per nm², or 1/3 for each (1×1) cell of the unreconstructed face", "note": "Bonds cut: 9 Rh–Rh and 1 Rh–O. Its own record lists a doubt.", "r²SCAN+rVV10": 7.05, "RPBE": 5.83, "rev-vdW-DF2": 7.24}, {"member": "8.0 per nm², or 1/2 for each (1×1) cell of the unreconstructed face", "note": "Bonds cut: 9 Rh–Rh and 1 Rh–O. Its own record lists a doubt.", "r²SCAN+rVV10": 7.1, "RPBE": 5.83, "rev-vdW-DF2": 7.25}, {"member": "12.1 per nm², or 3/4 for each (1×1) cell of the unreconstructed face", "note": "Bonds cut: 9 Rh–Rh and 1 Rh–O. Its own record lists a doubt.", "r²SCAN+rVV10": 6.99, "RPBE": 5.71, "rev-vdW-DF2": 7.15}, {"member": "16.1 per nm², or 1 for each (1×1) cell of the unreconstructed face", "note": "Bonds cut: 9 Rh–Rh and 3 Rh–O. Its own record lists a doubt.", "r²SCAN+rVV10": 7.33, "RPBE": 5.48, "rev-vdW-DF2": 7.07}, {"member": "24.1 per nm², or 3/2 for each (1×1) cell of the unreconstructed face", "note": "Bonds cut: 2 Rh–Rh and 5 Rh–O. Its own record lists a doubt.", "r²SCAN+rVV10": 6.79, "RPBE": 5.0, "rev-vdW-DF2": 6.76}], "agreement": {"margin": 0.03, "all methods": {"on_each_member's_sign": {"agree": 7, "disagree": 0}, "on_each_pair's_order": {"agree": 16, "disagree": 3, "too_close_to_tell": 2}}, "RPBE against r²SCAN+rVV10": {"on_each_member's_sign": {"agree": 7, "disagree": 0}, "on_each_pair's_order": {"agree": 16, "disagree": 3, "too_close_to_tell": 2}, "mean_difference": -1.4, "mean_absolute_difference_as_percent_of_the_mean_size": 19.6, "mean_absolute_difference_in_changes_between_members_as_percent_of_their_mean_size": 109.8}, "rev-vdW-DF2 against r²SCAN+rVV10": {"on_each_member's_sign": {"agree": 7, "disagree": 0}, "on_each_pair's_order": {"agree": 16, "disagree": 3, "too_close_to_tell": 2}, "mean_difference": 0.08, "mean_absolute_difference_as_percent_of_the_mean_size": 2.3, "mean_absolute_difference_in_changes_between_members_as_percent_of_their_mean_size": 61.6}}}, {"quantity": "the energy to take off RhO₂(g), in eV", "methods_and_checks": ["r²SCAN+rVV10. Each value is one local removal from the lowest structure that a search found, with ligands from within 5 Å. What stays behind was only relaxed, so a value is an upper bound, and can jump by several eV between members with the atom that was within reach and how well its hole heals. All the methods share those structures, so their agreement doesn't make such a jump a trend in etching. None has been checked against a measurement. RPBE and rev-vdW-DF2 are single points on the r²SCAN+rVV10 structures and lattice, and of those only rev-vdW-DF2 has dispersion. The cell keeps the untreated lattice, so a modified layer can be strained. Energies have no zero-point, thermal or spin–orbit terms, and none is a barrier."], "members": [{"member": "4.0 per nm², or 1/4 for each (1×1) cell of the unreconstructed face", "note": "Bonds cut: 9 Rh–Rh and 6 Rh–O. It had none of its 2 ligands, and took 2 from other atoms. Its own record lists a doubt.", "r²SCAN+rVV10": 7.89, "RPBE": 5.39, "rev-vdW-DF2": 7.11}, {"member": "5.4 per nm², or 1/3 for each (1×1) cell of the unreconstructed face", "note": "Bonds cut: 9 Rh–Rh and 5 Rh–O. It had 1 of its 2 ligands, and took 1 from other atoms. Its own record lists a doubt.", "r²SCAN+rVV10": 7.53, "RPBE": 5.01, "rev-vdW-DF2": 6.75}, {"member": "8.0 per nm², or 1/2 for each (1×1) cell of the unreconstructed face", "note": "Bonds cut: 9 Rh–Rh and 5 Rh–O. It had 1 of its 2 ligands, and took 1 from other atoms. Its own record lists a doubt.", "r²SCAN+rVV10": 6.74, "RPBE": 3.98, "rev-vdW-DF2": 5.85}, {"member": "12.1 per nm², or 3/4 for each (1×1) cell of the unreconstructed face", "note": "Bonds cut: 4 Rh–Rh and 6 Rh–O. It had 2 of its 2 ligands already. Its own record lists a doubt.", "r²SCAN+rVV10": 6.57, "RPBE": 3.59, "rev-vdW-DF2": 5.53}, {"member": "16.1 per nm², or 1 for each (1×1) cell of the unreconstructed face", "note": "Bonds cut: 9 Rh–Rh and 5 Rh–O. It had 2 of its 2 ligands already. Its own record lists a doubt.", "r²SCAN+rVV10": 5.0, "RPBE": 1.44, "rev-vdW-DF2": 3.69}, {"member": "24.1 per nm², or 3/2 for each (1×1) cell of the unreconstructed face", "note": "Bonds cut: 1 Rh–Rh and 5 Rh–O. It had 2 of its 2 ligands already. Its own record lists a doubt.", "r²SCAN+rVV10": 6.69, "RPBE": 3.89, "rev-vdW-DF2": 5.93}], "agreement": {"margin": 0.03, "all methods": {"on_each_member's_sign": {"agree": 6, "disagree": 0}, "on_each_pair's_order": {"agree": 14, "disagree": 1}}, "RPBE against r²SCAN+rVV10": {"on_each_member's_sign": {"agree": 6, "disagree": 0}, "on_each_pair's_order": {"agree": 15, "disagree": 0}, "mean_difference": -2.85, "mean_absolute_difference_as_percent_of_the_mean_size": 42.4, "mean_absolute_difference_in_changes_between_members_as_percent_of_their_mean_size": 38.7}, "rev-vdW-DF2 against r²SCAN+rVV10": {"on_each_member's_sign": {"agree": 6, "disagree": 0}, "on_each_pair's_order": {"agree": 14, "disagree": 1}, "mean_difference": -0.927, "mean_absolute_difference_as_percent_of_the_mean_size": 13.8, "mean_absolute_difference_in_changes_between_members_as_percent_of_their_mean_size": 20.9}}}]}